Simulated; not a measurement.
{"formula": "CsRb2CdH5", "space_group": "I4/mcm", "property": "point defect", "of": {"defect": "Cd vacancy"}, "method": {"name": "HSE06 supercell at one k-point, with the atoms held where r²SCAN left them after a search in PBEsol, and corrected for its size", "program": "VASP 6.6.1, with our DFT code for the band gap and the permittivities, and pydefect 0.10.1 for the correction"}, "notes": ["Charges from +2 to −2 were calculated, in a supercell of 72 atoms whose images lie 11.4 Å apart. There, at one mean-value k-point, away from Γ, VASP relaxed 23 defect structures with PBEsol, and then, with r²SCAN, the best at each charge that the defect held. A relaxation stops, often at its first step in the second functional, once it is predicted to gain under 4 meV more in the first or 8 meV in the second, and that gain is counted. One that runs out of steps may have up to 50 meV left. The size correction (after Kumagai and Oba) uses a static permittivity of 7.4 to 8.1 by axis.", "VASP then ran HSE06 on six of the defect's structures and on the perfect cell, with the atoms held. Those are the states that were stable in r²SCAN or might become so, and the hybrid hasn't tested any other charge. The valence-band top is the perfect cell's highest level, moved by r²SCAN's step from its k-point to the true top, and the gap of 3.8 eV is HSE06's by our DFT code.", "At a charge of 0 or above, the vacancy's holes can bond the anions around it in many ways. So further starting structures brought those anions together, or moved one towards the empty site. The most promising new structures, if any, were also relaxed in r²SCAN, and count where it finds them clearly lower. A still lower one isn't ruled out.", "Only the nearest neighbours are listed, so longer bonds may be left out.", "The remaining notes are on the crystal's structure and ground state.", "The gap in r²SCAN is typically 20 to 30% too narrow, by our tests."], "caution": "Some of these results are doubtful; see the notes after them.", "structure": {"cell": {"a": 8.079, "c": 12.334}, "sites": [["Cs", "4a", 0, 0, 0.25], ["Rb", "8h", 0.1804, 0.6804, 0], ["Cd", "4b", 0, 0.5, 0.25], ["H", "4c", 0, 0, 0], ["H", "16l", 0.1269, 0.6269, 0.3413]], "relaxed_in": "r²SCAN", "starting_structure": "a calculated one from the Alexandria database"}, "values": {"host_band_gap_eV": 3.79, "stable_charges": [2, 0, -2], "transition_levels": [{"charges": "+2/0", "above_valence_band_eV": 1.72, "below_conduction_band_eV": 2.07}, {"charges": "0/-2", "above_valence_band_eV": 3.05, "below_conduction_band_eV": 0.74}]}, "ground_state": {"method": "r²SCAN", "program": "our DFT code", "energy_above_hull_meV_per_atom": 0, "magnetic_order": "none"}, "notes_on_the_results": {"notes": ["A hybrid can put a charge's structures and spins in another order than r²SCAN does, and tends to favour bonds between anions. So any other one that r²SCAN had relaxed was to be repeated too, if by r²SCAN's differences of energy it would come within 0.2 eV of being stable in HSE06, or within 0.8 eV where it has more such bonds than r²SCAN's choice. That added one run, at a charge of +2. For the charge of +2, another structure lies 0.05 eV below the first one that HSE06 ran, and takes its place. r²SCAN had put it about as low as its own choice.", "As the Fermi level rises through the gap, the defect's charge goes from +2 to 0, then −2. (+2/0) lies 1.72 eV above the valence-band top and 2.07 eV below the conduction-band bottom. It takes more than one electron at once (negative U), and there the charge +1 lies 0.19 eV higher. (0/−2) lies 3.05 eV above the valence-band top and 0.74 eV below the conduction-band bottom. It takes more than one electron at once (negative U), and there the charge −1 lies 0.55 eV higher.", "Counting from the valence-band top, the study from r²SCAN's energies, in the same gap, has (+2/0) at 1.61 eV; (0/−2) at 2.97 eV.", "At a charge of −2, its 4 nearest H (at first 1.84 Å away) move about 0.45 Å outwards. At a charge of 0, one H atom nearby moves 2.8 Å, into the empty site, and then has 1 H at 0.80 Å. At a charge of +2, one H atom nearby moves 2.8 Å, into the empty site, and then has 1 H at 0.78 Å, while 2 other H atoms move 2.3 to 2.6 Å, and 4 atoms have between them formed 2 H–H bonds of 0.77 Å.", "At a charge of +1, HSE06 leaves a force of 0.8 eV/Å, net of any in the perfect cell, on an atom of a localised state that misses being stable by 0.19 eV, so that state might gain up to some tenths of an eV by relaxing.", "HSE06 often makes so wide a gap too narrow, by a few tenths of an eV or, in the widest, by over 2 eV, so levels may lie further from one edge or both than is given, and one just inside the true gap may be missed."], "on_the_method": {"known_error": "This sort of defect wasn't checked systematically, but donors' levels deeper than 0.1 eV were 0.3 eV from measured ones on average, and anion vacancies' 0.5 eV."}}, "run_times": {"this_property": ["Our DFT code, r²SCAN single point (18 atoms, 3×3×3 k-mesh): 7 s on 4 vCPUs (Intel Xeon).", "Our DFT code, HSE06 single point with band energies (18 atoms, 16 k-points, bands at 1 k-point): 44 s on 16 vCPUs (Intel Xeon).", "Our DFT code, r²SCAN single point with band energies (18 atoms, 75 k-points, bands at 4 k-points): 11 s on 4 vCPUs (Intel Xeon).", "Our DFT code, r²SCAN DFPT Γ-point phonons, permittivity and Born charges with their ground state (18 atoms, 3×3×3 k-mesh, further k-points of its own for the field's response): 42 s on 16 vCPUs (Intel Xeon).", "pydefect, finite-size charge corrections, 43 runs: 1 to 8 s each on 4 vCPUs, summing to 1.8 min.", "Its runs, timed or not, include those on the perfect crystal, and the semilocal search for the defect's structures."]}}